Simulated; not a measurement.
{"formula": "TiNb2Zn", "space_group": "P4mm", "property": "orbital make-up of the electronic states", "method": {"name": "r²SCAN, with Löwdin's projections of the states", "program": "our DFT code", "known_error": "In our tests on 61 crystals, our DFT code and VASP agreed within 0.05 eV on a centre and 1 point on a share nine times in ten, but another choice of orbitals often changes a share by 10 to 60% of itself, and typically moves a centre by 0.1 eV, or by 0.3 for an early metal's d and 0.7 for a metal's p."}, "notes": ["Our DFT code projects the states on free atoms' orbitals, made orthogonal by Löwdin's method, and our own script averages over energy, so counts and shares are approximate.", "A shell's centre is the mean energy of the middle 80% of its filled states, over all its element's atoms, and its marks are the means around their 10% and 90% points. Its count includes its share of the bonds, so a formally empty shell has one too.", "In our tests against measurement (in arXiv:1505.05245 and arXiv:2007.11150), r²SCAN put the d states of Zn and Cd 1.6 to 3.2 eV too high.", "Energies are from the Fermi level, and states are counted down to −17 eV. A shell may have gaps between its marks, so its centre is a mean and needn't be a level. Weight in a distant band can pull a mark far out, and the centre too.", "Densities of states are of both spins, and are converged to about 5%, except beside narrow peaks and in dips. Those at the Fermi level are averaged over about 0.1 eV, so beside a steep edge they take in its tail.", "The rest of the states lies in shells that aren't named, such as most elements' outer s, or in no orbital, as between the atoms. Most metals' empty p shells aren't projected on, so their neighbours' counts and shares take in part of that weight."], "caution": "The crystal's structure or ground state is in some doubt; see the notes after the results.", "values": {"filled_shells": {"Ti 3d": {"electrons_per_atom": 3.0, "centre_eV": -1.24, "lower_mark_eV": -3.3, "upper_mark_eV": -0.2}, "Nb 4d": {"electrons_per_atom": 4.5, "centre_eV": -1.69, "lower_mark_eV": -3.6, "upper_mark_eV": -0.4}, "Zn 3d": {"electrons_per_atom": 9.9, "centre_eV": -7.14, "lower_mark_eV": -7.3, "upper_mark_eV": -7.0}}, "states_at_the_fermi_level_per_eV_per_atom": 0.83, "mean_states_per_eV_per_atom_in_ranges_from_the_fermi_level": {"−1.5 to 0 eV": 1.2, "−0.3 to 0 eV": 1.03, "0 to 0.3 eV": 0.87, "0 to 1.5 eV": 0.75}, "shares_at_the_fermi_level_percent": {"Nb 4d": 50, "Ti 3d": 29, "the rest": 21}, "states_at_the_fermi_level_per_eV_per_atom_of_its_element": {"Ti 3d": 0.98, "Nb 4d": 0.82, "Zn 3d": 0.016}}, "structure": {"cell": {"a": 3.339, "c": 6.011}, "sites": [["Ti", "1a", 0, 0, 0], ["Nb", "1a", 0, 0, 0.4987], ["Nb", "1b", 0.5, 0.5, 0.2547], ["Zn", "1b", 0.5, 0.5, 0.7565]], "relaxed_in": "r²SCAN", "starting_structure": "a calculated one from the Alexandria database"}, "ground_state": {"method": "r²SCAN", "program": "our DFT code", "energy_above_hull_meV_per_atom": 59, "magnetic_order": "antiferromagnetic", "kind_of_order_is_decided_in_this_method": false}, "notes_on_the_results": {"notes": ["Within 1.5 eV of the Fermi level the density of states, per eV and atom and averaged over about 0.1 eV, is highest (1.78) at −1.05 eV. It stays above half of that from −1.38 to −0.08 eV. Within 1.5 eV of the Fermi level it is lowest (0.44) at +0.70 eV.", "The remaining notes are on the crystal's structure and ground state.", "The magnetic order is undecided, since the lowest states are too close to rank with confidence. Only some starts reach its moments, and DFT often gives such a metal moments that the real one lacks, so this one's may not be real."]}, "run_times": {"this_property": ["Our DFT code, r²SCAN single point with density of states (8 atoms, 8×8×8 k-mesh, 15×15×15 k-mesh for the density of states, spin-polarised): 53 s on 16 vCPUs (AMD EPYC)."]}}